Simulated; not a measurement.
{"material": "amorphous SiO₂/largely crystalline HfO₂ with an oxide layer of 75% Y and 25% Sc", "family": "dipole layers between amorphous silica and largely crystalline hafnia", "design": {"dopant": "Y", "codopant": "Sc", "share": 25}, "added_cations_1e14_per_cm2": {"Sc": 1.81, "Y": 5.44}, "method": "Learned potentials made this structure. NEP89 quenched the two films, and PET-MAD relaxed them, and then, with every mass set to 25 u, melted the middle of the stack at 5000 K, held it at 3200 K for 4.5 ps, cooled it to 1400 K in 9 ps and then to 100 K, and relaxed it. r²SCAN at 500 eV (PAW, Γ point, dipole correction) then relaxed it for up to 12 steps, towards 0.12 eV/Å. Atoms tagged 0 stayed where the potentials put them, and those tagged 2 moved as one body. The undoped stacks' and crystalline oxides' values were calculated beforehand in the DFT code, with the same PAW files. A threshold shift is the vacuum step of a blank, which is the same stack with a layer of HfO₂, less this stack's.", "check_against_measurements": "This method missed its check: for six elements, differences between mean shifts were 0.32 V off, where 0.25 was allowed and predicting no change gives 0.44. That supports a large change's direction, and not its size. The other quantities are unchecked. Measured with Sc alone, in other stacks: −0.05 V for a whole film of its oxide, with fixed charge taken out (Adachi et al., ECS Transactions 11(4), 157, 2007). Measured with Y alone, in other stacks: −0.14 V for 0.1 nm of its oxide, and −0.22 V for 0.7 nm (Zheng et al., IEEE Transactions on Electron Devices, 2022).", "limits": "There is no silicon channel, gate metal or fixed charge, and the layer was put at the interface by hand. The potentials have no explicit long-range electrostatics. PET-MAD's energies favour large dipoles more than r²SCAN's do, so it probably exaggerates differences between layers. The slab's free faces can set its gap. The melt's height is fixed by an assumed volume for each oxide, which the added thickness mostly repeats.", "note": "This is one small glass. Its step scatters from glass to glass by 0.6 to 1.2 V, depending on the layer, so only the mean of many is a prediction. A state's shares are as the DFT code divides it among the atoms, and another division would give other shares.", "zero_of_the_shifts": "The blank only adds HfO₂ to HfO₂, which should shift nothing, yet its vacuum step lies 0.26 ± 0.05 V from that of the stack with no layer, for an unknown cause. So the zero of these shifts is unsure by about that much, and those from the blank were mostly more negative than the measured ones.", "threshold_shift_of_all_cells_V": {"mean": -0.371, "standard_error": 0.071, "cells": 128, "mean_from_the_stack_with_no_layer": -0.106}, "r2SCAN": {"vacuum_step_hafnia_less_silica_eV": -2.303, "slab_gap_eV": 3.709, "highest_filled_state_shares": {"O": 0.95, "Si": 0.03, "Hf": 0.0, "Sc": 0.0, "Y": 0.01}, "lowest_empty_state_shares": {"O": 0.44, "Si": 0.0, "Hf": 0.52, "Sc": 0.0, "Y": 0.03}, "threshold_shift_V": 0.397, "largest_force_left_eV_per_angstrom": 0.078, "dopants": {"Sc": {"effective_coordination_number": 5.2, "oxygen_bond_angstrom": 2.089, "share_of_its_oxygens_on_Si": 0.3, "share_of_its_oxygens_on_Hf": 0.8}, "Y": {"effective_coordination_number": 4.92, "oxygen_bond_angstrom": 2.235, "share_of_its_oxygens_on_Si": 0.48, "share_of_its_oxygens_on_Hf": 0.57}}, "Si_O_Si_bridges": 39, "oxygens_on_one_Si": 18, "O_O_bonds": 0}, "structure_from_the_learned_potentials": {"cell_angstrom": [10.5, 10.5, 29.0], "elements": "O O O O O Si O Si O O O O Si O Si O Si O Si O O O O Si O Si Si Si O Si O O O Si O Si Si O Si Si O O Si O O Si O Si O O O O O O O Si Si O O O O Si O O O O O O Si O O Si O Hf O O O O Hf Hf O O Hf O O Hf O O Hf O Hf O O O O O Hf O Hf O O O O O O O Hf O O O Hf Hf Hf O O Hf O Hf Hf O O O Hf Hf Hf O O O O O O Hf Hf Hf O O Hf O O O O O O Hf O O Sc O Sc O O Y Y O O Y Y O O Y Y O O O", "tags": "00010111010101100110000000010110111000000010110111001100010111111011110112222121121122112121222212112222122121122112121222111122211211121111121211111111111111111111", "positions_angstrom": [[1.98, 3.914, 7.816], [7.871, 2.614, 7.933], [5.545, 5.747, 6.437], [2.53, 4.931, 12.857], [4.013, 0.08, 5.857], [3.901, 0.192, 14.625], [2.775, 3.068, 9.982], [10.099, 4.359, 11.054], [9.98, 6.447, 5.056], [7.124, 4.913, 12.534], [4.756, 4.007, 8.205], [3.294, 9.615, 10.091], [0.583, 4.335, 8.545], [8.162, 8.898, 9.865], [3.329, 5.982, 11.852], [0.914, 9.46, 8.795], [7.845, 2.907, 6.318], [0.509, 3.129, 11.652], [2.085, 10.416, 9.378], [8.814, 4.104, 5.797], [8.344, 1.584, 5.483], [6.611, 7.559, 8.114], [1.002, 4.284, 5.402], [5.262, 9.753, 6.473], [1.362, 9.98, 6.281], [8.335, 0.04, 6.005], [10.143, 5.045, 5.896], [6.831, 4.287, 15.807], [5.351, 8.254, 5.85], [5.71, 4.999, 13.28], [4.716, 0.333, 13.268], [2.798, 0.661, 8.109], [9.613, 5.51, 12.091], [8.574, 8.552, 14.013], [5.563, 0.43, 10.457], [9.176, 7.733, 5.694], [5.084, 4.227, 6.636], [10.095, 8.07, 6.991], [2.203, 3.553, 6.227], [0.196, 9.522, 7.346], [6.27, 3.27, 6.068], [4.989, 9.603, 8.06], [4.863, 9.643, 9.685], [9.394, 0.018, 7.26], [8.735, 1.26, 10.063], [4.123, 3.997, 9.721], [2.123, 1.965, 5.922], [1.851, 2.355, 11.093], [7.958, 8.526, 15.534], [5.241, 3.34, 10.657], [6.756, 10.362, 6.344], [8.835, 9.25, 5.076], [4.786, 6.132, 12.627], [8.169, 3.58, 15.208], [10.26, 2.956, 8.718], [2.582, 0.539, 6.51], [6.294, 7.138, 6.567], [3.665, 5.452, 10.333], [7.734, 7.048, 5.886], [10.179, 8.54, 14.351], [8.703, 3.85, 10.375], [8.074, 6.096, 11.99], [7.514, 6.485, 10.524], [8.146, 9.986, 13.405], [1.434, 0.922, 10.469], [10.331, 5.324, 7.498], [5.642, 8.368, 10.328], [0.603, 5.071, 9.976], [8.787, 2.608, 9.276], [3.157, 1.577, 15.009], [3.7, 4.014, 5.819], [7.047, 7.792, 9.658], [5.148, 7.653, 16.523], [1.775, 7.319, 22.417], [5.272, 0.636, 23.944], [0.024, 0.95, 22.118], [5.271, 3.443, 23.882], [2.832, 2.157, 12.384], [8.775, 2.069, 22.412], [5.179, 1.832, 11.949], [8.595, 9.981, 19.793], [1.772, 0.636, 23.94], [2.991, 3.338, 14.048], [2.762, 9.473, 14.649], [5.276, 8.696, 23.89], [5.276, 7.32, 22.421], [6.098, 9.905, 18.824], [0.389, 2.52, 18.006], [3.525, 9.985, 23.516], [5.618, 4.722, 19.325], [0.026, 9.987, 23.514], [9.942, 7.937, 17.912], [3.524, 0.951, 22.124], [8.775, 5.884, 23.942], [5.27, 5.883, 23.944], [7.028, 8.728, 21.939], [3.419, 8.421, 19.844], [0.024, 6.203, 22.122], [1.885, 1.2, 18.608], [5.278, 7.514, 20.192], [1.773, 5.883, 23.938], [3.524, 6.203, 22.122], [1.771, 3.443, 23.877], [7.024, 6.204, 22.129], [3.463, 2.079, 17.897], [3.518, 3.473, 21.927], [0.022, 4.732, 23.506], [0.458, 10.253, 18.319], [0.024, 8.723, 21.936], [3.067, 9.899, 18.632], [5.316, 6.318, 18.026], [3.52, 4.733, 23.508], [5.273, 2.069, 22.415], [8.713, 2.245, 20.26], [7.29, 2.819, 18.119], [7.026, 9.986, 23.52], [7.805, 0.277, 17.038], [1.773, 2.068, 22.408], [10.314, 8.787, 19.67], [1.778, 8.694, 23.886], [8.773, 3.445, 23.881], [0.019, 3.474, 21.924], [1.973, 5.413, 17.123], [5.063, 3.137, 17.967], [0.191, 3.651, 19.713], [1.458, 4.933, 19.037], [7.022, 3.477, 21.929], [7.024, 0.954, 22.13], [8.776, 8.695, 23.894], [1.6, 7.852, 20.276], [6.983, 1.747, 12.621], [7.022, 4.734, 23.513], [7.432, 0.986, 18.979], [7.114, 8.518, 19.876], [3.374, 7.094, 18.346], [8.779, 0.637, 23.941], [7.304, 3.813, 19.901], [4.056, 4.822, 17.253], [5.836, 2.094, 19.919], [1.804, 4.002, 15.571], [2.07, 7.016, 15.898], [3.533, 8.727, 21.934], [5.826, 2.997, 16.065], [8.776, 7.322, 22.422], [8.829, 7.45, 20.303], [9.694, 1.211, 15.328], [8.903, 6.21, 17.891], [8.097, 7.375, 13.006], [6.47, 9.149, 16.764], [4.917, 3.546, 13.394], [7.074, 5.254, 17.095], [10.228, 3.218, 16.004], [3.315, 8.671, 16.658], [8.992, 4.828, 19.438], [4.936, 10.231, 15.846], [7.722, 10.451, 11.242], [7.577, 1.391, 14.719], [1.578, 2.11, 20.293], [2.515, 7.347, 11.981], [9.752, 9.802, 16.436], [1.641, 7.729, 13.851], [7.122, 7.476, 18.181], [6.064, 5.326, 14.817], [10.348, 5.271, 16.883]]}, "structure_after_r2SCAN": {"cell_angstrom": [10.5, 10.5, 29.0], "elements": "O O O O O Si O Si O O O O Si O Si O Si O Si O O O O Si O Si Si Si O Si O O O Si O Si Si O Si Si O O Si O O Si O Si O O O O O O O Si Si O O O O Si O O O O O O Si O O Si O Hf O O O O Hf Hf O O Hf O O Hf O O Hf O Hf O O O O O Hf O Hf O O O O O O O Hf O O O Hf Hf Hf O O Hf O Hf Hf O O O Hf Hf Hf O O O O O O Hf Hf Hf O O Hf O O O O O O Hf O O Sc O Sc O O Y Y O O Y Y O O Y Y O O O", "tags": "00010111010101100110000000010110111000000010110111001100010111111011110112222121121122112121222212112222122121122112121222111122211211121111121211111111111111111111", "positions_angstrom": [[1.98, 3.914, 7.816], [7.871, 2.614, 7.933], [5.545, 5.747, 6.437], [2.552, 4.811, 12.953], [4.013, 0.08, 5.857], [3.789, -0.075, 14.628], [2.756, 3.015, 9.967], [10.106, 4.295, 11.045], [9.98, 6.447, 5.056], [7.1, 4.681, 12.47], [4.756, 4.007, 8.205], [3.285, 9.576, 10.079], [0.583, 4.335, 8.545], [8.108, 8.733, 9.974], [3.372, 5.837, 11.92], [0.914, 9.46, 8.795], [7.845, 2.907, 6.318], [0.528, 3.084, 11.66], [2.094, 10.397, 9.366], [8.814, 4.104, 5.797], [8.344, 1.584, 5.483], [6.611, 7.559, 8.114], [1.002, 4.284, 5.402], [5.262, 9.753, 6.473], [1.362, 9.98, 6.281], [8.335, 0.04, 6.005], [10.143, 5.045, 5.896], [6.79, 3.912, 15.784], [5.351, 8.254, 5.85], [5.732, 4.796, 13.29], [4.714, 0.18, 13.348], [2.798, 0.661, 8.109], [9.575, 5.438, 12.072], [8.432, 8.292, 13.948], [5.604, 0.256, 10.492], [9.176, 7.733, 5.694], [5.084, 4.227, 6.636], [10.095, 8.07, 6.991], [2.203, 3.553, 6.227], [0.196, 9.522, 7.346], [6.27, 3.27, 6.068], [4.989, 9.603, 8.06], [4.855, 9.529, 9.677], [9.394, 0.018, 7.26], [8.768, 1.194, 10.009], [4.146, 3.888, 9.724], [2.123, 1.965, 5.922], [1.856, 2.297, 11.085], [7.788, 8.227, 15.451], [5.224, 3.115, 10.623], [6.756, 10.362, 6.344], [8.835, 9.25, 5.076], [4.816, 5.977, 12.717], [8.126, 3.2, 15.209], [10.26, 2.956, 8.718], [2.582, 0.539, 6.51], [6.294, 7.138, 6.567], [3.739, 5.317, 10.415], [7.734, 7.048, 5.886], [10.031, 8.228, 14.31], [8.706, 3.773, 10.391], [7.993, 5.902, 11.912], [7.426, 6.288, 10.45], [8.059, 9.753, 13.378], [1.424, 0.871, 10.473], [10.331, 5.324, 7.498], [5.54, 8.191, 10.288], [0.603, 5.044, 9.99], [8.796, 2.564, 9.258], [3.025, 1.315, 14.982], [3.7, 4.014, 5.819], [6.983, 7.661, 9.679], [4.987, 7.262, 16.508], [1.65, 6.801, 22.348], [5.147, 0.118, 23.876], [-0.101, 0.431, 22.05], [5.146, 2.925, 23.814], [2.833, 2.041, 12.368], [8.65, 1.551, 22.343], [5.164, 1.642, 11.958], [8.467, 9.484, 19.742], [1.647, 0.118, 23.871], [2.999, 3.132, 14.074], [2.656, 9.19, 14.601], [5.151, 8.178, 23.822], [5.15, 6.802, 22.353], [5.931, 9.431, 18.839], [0.302, 2.068, 17.944], [3.4, 9.467, 23.448], [5.465, 4.257, 19.262], [-0.099, 9.469, 23.446], [9.798, 7.489, 17.856], [3.399, 0.432, 22.056], [8.65, 5.366, 23.873], [5.144, 5.364, 23.876], [6.903, 8.21, 21.871], [3.294, 7.941, 19.776], [-0.101, 5.684, 22.054], [1.777, 0.749, 18.553], [5.152, 7.002, 20.105], [1.648, 5.365, 23.869], [3.399, 5.685, 22.053], [1.646, 2.925, 23.809], [6.898, 5.686, 22.061], [3.364, 1.623, 17.856], [3.392, 2.955, 21.859], [-0.104, 4.214, 23.438], [0.367, 9.78, 18.263], [-0.101, 8.205, 21.868], [2.952, 9.448, 18.613], [5.182, 5.889, 17.981], [3.395, 4.215, 23.44], [5.148, 1.55, 22.347], [8.565, 1.746, 20.2], [7.062, 2.317, 18.088], [6.9, 9.468, 23.452], [7.657, -0.158, 17.058], [1.648, 1.55, 22.34], [10.193, 8.322, 19.6], [1.652, 8.176, 23.817], [8.648, 2.926, 23.812], [-0.106, 2.956, 21.855], [1.844, 5.079, 17.102], [4.926, 2.728, 17.854], [0.082, 3.185, 19.648], [1.366, 4.464, 19.02], [6.897, 2.959, 21.861], [6.899, 0.436, 22.062], [8.651, 8.177, 23.825], [1.478, 7.383, 20.209], [6.964, 1.566, 12.637], [6.897, 4.216, 23.445], [7.259, 0.503, 18.992], [6.992, 8.026, 19.809], [3.207, 6.634, 18.269], [8.654, 0.119, 23.873], [7.14, 3.325, 19.849], [3.953, 4.414, 17.137], [5.698, 1.617, 19.963], [1.717, 3.711, 15.549], [1.894, 6.69, 15.86], [3.408, 8.208, 21.866], [5.74, 2.643, 15.951], [8.65, 6.804, 22.353], [8.71, 6.942, 20.217], [9.557, 0.815, 15.355], [8.78, 5.754, 17.919], [7.903, 7.165, 12.932], [6.318, 8.756, 16.725], [4.907, 3.367, 13.387], [6.978, 4.778, 17.145], [10.188, 2.808, 15.943], [3.169, 8.311, 16.598], [8.864, 4.313, 19.415], [4.774, 9.895, 15.87], [7.796, 10.38, 11.226], [7.444, 1.039, 14.718], [1.454, 1.612, 20.24], [2.548, 7.196, 11.998], [9.605, 9.401, 16.41], [1.504, 7.421, 13.791], [7.0, 7.051, 18.087], [6.147, 5.054, 14.827], [10.242, 4.835, 16.915]]}, "run_times": ["melt and quench of 2 cells with the learned potential PET-MAD, 64 runs (164 atoms): 2,374 to 6,176 s each on 4 vCPUs (AMD EPYC, Intel Xeon).", "r²SCAN relaxation, 128 runs (164 atoms): 116 to 1,543 s each on 16 vCPUs (AMD EPYC, Intel Xeon).", "HSE06 single point, 4 runs (164 atoms): 417 to 856 s each on 16 vCPUs (AMD EPYC, Intel Xeon)."]}